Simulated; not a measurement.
{"formula": "NbAs", "space_group": "P-6m2", "property": "relaxed structure and formation energy", "method": {"name": "r²SCAN", "program": "dft", "known_error": "On compounds other than oxides and halides in our tests, it missed measured formation enthalpies by 0.06 eV per atom and volumes by 1.6% on average. Its competing phases and elements may have used any of our builds. Put on one zero, their energies agreed within 0.13 meV per atom in nine of ten, but about one magnetic run in fifty ended in another state."}, "notes": ["A learned potential took the relaxation's first steps, and DFT finished it. No distortion of lower symmetry was looked for, except any that an order of spins or orbitals brings, so the crystal may be unstable against one.", "The hull is built from a list of measured and predicted phases of these elements, in the same method. Most of those were relaxed by a learned potential and then loosely by DFT, which in a few left the potential's cell as it was.", "In our tests the cohesive energies of 22 transition metals missed by 0.4 eV per atom on average, and a compound carries its elements' errors in proportion.", "The states at the Fermi level are averaged over about 0.1 eV.", "The formation energy is relative to bcc Nb and black As (not its usual form)."], "values": {"formation_energy_eV_per_atom": -0.786, "energy_above_hull_meV_per_atom": 6, "cohesive_energy_eV_per_atom": 5.44, "band_gap_eV": 0.0, "states_at_fermi_level_per_eV_per_atom": 0.18, "unenhanced_sommerfeld_coefficient_mJ_per_K2_per_mol_of_atoms": 0.42, "density_g_per_cm3": 7.92, "volume_Å3_per_atom": 17.6, "magnetic_order": "none", "dimensions_of_bonding": 3, "is_polar": false, "nearest_neighbours_Å": {"Nb–As": 2.63}, "neighbours": {"Nb": "6 As at 2.63 Å and 8 Nb (6 at 3.43 and 2 at 3.46 Å) [NbAs₆ trigonal prism]", "As": "6 Nb at 2.63 Å"}, "lowest_mixture_of_other_formulas": [{"formula": "Nb5As4", "space_group": "I4/m", "share_of_atoms": 0.75, "formation_energy_eV_per_atom": -0.711, "structure_is_by_analogy": true}, {"formula": "NbAs2", "space_group": "C2/m", "share_of_atoms": 0.25, "formation_energy_eV_per_atom": -0.608, "structure_is_from": "the Materials Project"}], "energy_above_that_mixture_meV_per_atom": -101}, "measured": ["Measured on NbAs (I41md): Sommerfeld coefficient 0.045 mJ/(K² mol of atoms) (give or take 0.01, below 7 K, by thermal relaxation calorimetry, on three single crystals together).", "Measured on NbAs (I41md): band gap 0 eV (metallic, no gap).", "Measured on NbAs (I41md): band gap 0 eV (a metal, no gap).", "Measured on NbAs (tetragonal, I41md): density 7.93 g/cm³.", "Measured on NbAs (I41md): volume 17.39 Å³/atom (diffraction)."], "structure": {"cell": {"a": 3.427, "c": 3.461}, "sites": [["Nb", "1a", 0, 0, 0], ["As", "1d", "1/3", "2/3", 0.5]], "relaxed_in": "r²SCAN", "before_relaxation": {"source": "a calculated one from the Alexandria database", "space_group": "P-6m2", "cell": {"a": 3.43, "c": 3.491}, "sites": [["Nb", "1a", 0, 0, 0], ["As", "1d", "1/3", "2/3", 0.5]]}}, "notes_on_the_results": {"notes": ["Through its 6 As, Nb shares faces with 2 Nb, edges with 6 Nb, and corners with 12 Nb (Nb–As–Nb 136°).", "The crystal lies 6 meV per atom above another structure of this formula, a measured one (COD 1537320) in space group I4_1md. That structure has a formation energy of −0.792 eV per atom and 17.6 Å³ per atom, and is listed with 4 atoms in its primitive cell. On its own mesh of k-points, that structure's gap is zero in r²SCAN.", "The relaxed crystal is itself among the listed phases, one from OQMD.", "No lower state came from starting with parallel spins.", "It has no gap, as the valence and conduction bands overlap, by at least 0.62 eV."]}, "run_times": {"relaxation_and_ground_state": ["The learned potential PET-MAD, first guess at the structure, which DFT may not use (2 atoms): 13 s on 4 vCPUs (Intel Xeon).", "r²SCAN single point, 4 runs (2 atoms): from 5 s (12×12×12 k-mesh, light settings) to 7 s (12×12×12 k-mesh, spin-polarised, light settings) on 4 vCPUs (AMD EPYC), summing to 24 s.", "r²SCAN relaxation, 2 runs (2 atoms): 12 s (3,150 k-points, 5 steps) and 12 s (19×19×19 k-mesh, 3 steps) on 4 vCPUs (AMD EPYC).", "r²SCAN single point with band energies, 4 runs (2 atoms, 1,584 k-points): from 5 s (bands at 15 k-points) to 12 s (bands at 1,380 k-points) on 4 vCPUs (AMD EPYC), summing to 32 s.", "Together these used 6.2 vCPU-minutes."]}}